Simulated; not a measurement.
{"material": "amorphous Sc₀.₇Tm₀.₃O₀.₉₁N₀.₃₉ on GaN", "family": "amorphous insulators on GaN and silicon carbide", "design": {"channel": "GaN", "host": "Sc", "guest": "Tm", "share": 0.3, "nitrogen": 0.3}, "what": "one periodic stack of amorphous Sc₀.₇Tm₀.₃O₀.₉₁N₀.₃₉ and GaN(0001), with two interfaces", "formula": "Ga120Sc35Tm15H18N142O51", "method": "Quenched from the melt with the learned potential PET-MAD, and partly relaxed in r²SCAN (our DFT code) with the channel's inner planes held. The barriers use this stack's line-up, HSE06 edges for the channel, and dielectric-dependent PBE0 edges for the vibrating glass. The channel is two mirrored halves, whose backs are capped with hydrogen and face each other across a gap.", "check_against_measurements": {"summary": "Barriers for holes were compared with 18 photoemission values from three groups, mostly of simple oxides on GaN. A change of insulator within one group's values was 0.63 eV off, against 1.03 eV for predicting no change, but among the metal oxides alone it was hardly better than predicting no change. Barriers for electrons failed the same check (1.6 eV off, no better than no change), and oxynitrides, the interface's own dipole and the other properties are unchecked.", "properties": {"barrier for holes": {"bar": "missed, with an error in a change of 0.63 eV, where 0.5 was allowed and predicting no change gives 1.03", "least_change_taken_as_resolved": "0.65 eV"}}, "failed": {"barrier for electrons": "an error in a change of 1.63 eV, against a bar of 0.50 and 1.60 for predicting no change"}}, "known_limit": "Against 12 measured cases on GaN and SiC, ten of this method's conduction edges were within about 0.8 eV, as often high as low. MgO's was about 3 eV too low, and that of an oxide of Al and Ti 1.5 eV too high. So a change in the barrier for electrons between insulators was no better than predicting none. Where our DFT code holds a lanthanide's 4f shell in the core, it uses pslibrary's PAW files with an added f projector. That projector was set by agreement with VASP, so a repeat in VASP isn't wholly independent.", "caveats": ["The learned potential treated Tm as Lu. DFT has Tm with its 4f shell in the core, so the edges leave out any 4f levels.", "By our own rule, a cell is partly crystallised if its cations' strongest Bragg peak is over half a perfect crystal's. Glassy ones have 0.15 to 0.4 of it, and some lie between.", "The hybrid's gaps of these glasses can miss those of real films by about 2 eV either way. Silica's is 9.9 eV against a measured 8.9 (Afanas'ev and Stesmans, 2000), and MgO's barriers on GaN are 2.3 eV for holes and 0.1 for electrons, against a measured 1.2 and 2.8 (Supardan and colleagues, 2019)."], "quench_ps": 13.8, "partly_crystallised": false, "strongest_bragg_peak_of_the_cations": 0.186, "barriers_ev": {"electrons": 1.729, "holes": -1.048}, "r2scan_gap_at_one_k_point_ev": 1.133, "largest_force_left_ev_angstrom": 0.074, "structure_from_learned_potential": {"lattice_angstrom": [[9.567, 5.524, 0.0], [-9.567, 5.524, 0.0], [0.0, 0.0, 47.095]], "sites_fractional": [["Ga", 0.0054, 0.5045, 0.5879], ["Ga", 0.1721, 0.8345, 0.5953], ["Ga", 0.0056, 0.006, 0.5945], ["Ga", 0.1748, 0.3399, 0.5953], ["Ga", 0.3434, 0.6754, 0.5999], ["Ga", 0.3331, 0.165, 0.6015], ["Ga", 0.5049, 0.5011, 0.588], ["Ga", 0.6724, 0.8405, 0.5916], ["Ga", 0.5064, 0.0066, 0.5947], ["Ga", 0.6763, 0.3376, 0.5999], ["Ga", 0.8397, 0.675, 0.5971], ["Ga", 0.8414, 0.1709, 0.5979], ["N", 0.1755, 0.6692, 0.5821], ["N", 0.337, 0.0038, 0.5826], ["N", 0.1747, 0.1726, 0.5827], ["N", 0.3403, 0.5082, 0.5822], ["N", 0.5025, 0.8375, 0.5813], ["N", 0.5044, 0.3319, 0.5843], ["N", 0.6723, 0.6696, 0.5813], ["N", 0.8413, 0.0084, 0.581], ["N", 0.6768, 0.1747, 0.5829], ["N", 0.8375, 0.5066, 0.583], ["N", 0.0042, 0.8366, 0.5822], ["N", 0.0065, 0.3375, 0.5818], ["Ga", 0.1702, 0.6692, 0.54], ["Ga", 0.334, 0.0013, 0.5412], ["Ga", 0.1688, 0.1672, 0.5412], ["Ga", 0.3324, 0.5016, 0.5401], ["Ga", 0.499, 0.8337, 0.5404], ["Ga", 0.4997, 0.3294, 0.5411], ["Ga", 0.6689, 0.6683, 0.5393], ["Ga", 0.8354, 0.0025, 0.54], ["Ga", 0.6685, 0.1678, 0.5413], ["Ga", 0.8313, 0.5003, 0.5404], ["Ga", 0.0006, 0.8338, 0.5407], ["Ga", 0.0001, 0.3314, 0.5398], ["N", 0.0, 0.5, 0.527], ["N", 0.1667, 0.8333, 0.527], ["N", 0.0, 0.0, 0.527], ["N", 0.1667, 0.3333, 0.527], ["N", 0.3333, 0.6667, 0.527], ["N", 0.3333, 0.1667, 0.527], ["N", 0.5, 0.5, 0.527], ["N", 0.6667, 0.8333, 0.527], ["N", 0.5, 0.0, 0.527], ["N", 0.6667, 0.3333, 0.527], ["N", 0.8333, 0.6667, 0.527], ["N", 0.8333, 0.1667, 0.527], ["Ga", 0.0, 0.5, 0.4855], ["Ga", 0.1667, 0.8333, 0.4855], ["Ga", 0.0, 0.0, 0.4855], ["Ga", 0.1667, 0.3333, 0.4855], ["Ga", 0.3333, 0.6667, 0.4855], ["Ga", 0.3333, 0.1667, 0.4855], ["Ga", 0.5, 0.5, 0.4855], ["Ga", 0.6667, 0.8333, 0.4855], ["Ga", 0.5, 0.0, 0.4855], ["Ga", 0.6667, 0.3333, 0.4855], ["Ga", 0.8333, 0.6667, 0.4855], ["Ga", 0.8333, 0.1667, 0.4855], ["N", 0.1667, 0.6667, 0.4719], ["N", 0.3333, 1.0, 0.4719], ["N", 0.1667, 0.1667, 0.4719], ["N", 0.3333, 0.5, 0.4719], ["N", 0.5, 0.8333, 0.4719], ["N", 0.5, 0.3333, 0.4719], ["N", 0.6667, 0.6667, 0.4719], ["N", 0.8333, 1.0, 0.4719], ["N", 0.6667, 0.1667, 0.4719], ["N", 0.8333, 0.5, 0.4719], ["N", 0.0, 0.8333, 0.4719], ["N", 1.0, 0.3333, 0.4719], ["Ga", 0.1667, 0.6667, 0.4303], ["Ga", 0.3333, 1.0, 0.4303], ["Ga", 0.1667, 0.1667, 0.4303], ["Ga", 0.3333, 0.5, 0.4303], ["Ga", 0.5, 0.8333, 0.4303], ["Ga", 0.5, 0.3333, 0.4303], ["Ga", 0.6667, 0.6667, 0.4303], ["Ga", 0.8333, 1.0, 0.4303], ["Ga", 0.6667, 0.1667, 0.4303], ["Ga", 0.8333, 0.5, 0.4303], ["Ga", 0.0, 0.8333, 0.4303], ["Ga", 1.0, 0.3333, 0.4303], ["N", 0.0, 0.5, 0.4167], ["N", 0.1667, 0.8333, 0.4167], ["N", 0.0, 0.0, 0.4167], ["N", 0.1667, 0.3333, 0.4167], ["N", 0.3333, 0.6667, 0.4167], ["N", 0.3333, 0.1667, 0.4167], ["N", 0.5, 0.5, 0.4167], ["N", 0.6667, 0.8333, 0.4167], ["N", 0.5, 0.0, 0.4167], ["N", 0.6667, 0.3333, 0.4167], ["N", 0.8333, 0.6667, 0.4167], ["N", 0.8333, 0.1667, 0.4167], ["Ga", 0.0, 0.5, 0.3752], ["Ga", 0.1667, 0.8333, 0.3752], ["Ga", 0.0, 0.0, 0.3752], ["Ga", 0.1667, 0.3333, 0.3752], ["Ga", 0.3333, 0.6667, 0.3752], ["Ga", 0.3333, 0.1667, 0.3752], ["Ga", 0.5, 0.5, 0.3752], ["Ga", 0.6667, 0.8333, 0.3752], ["Ga", 0.5, 0.0, 0.3752], ["Ga", 0.6667, 0.3333, 0.3752], ["Ga", 0.8333, 0.6667, 0.3752], ["Ga", 0.8333, 0.1667, 0.3752], ["N", 0.1667, 0.6667, 0.3616], ["N", 0.3333, 1.0, 0.3616], ["N", 0.1667, 0.1667, 0.3616], ["N", 0.3333, 0.5, 0.3616], ["N", 0.5, 0.8333, 0.3616], ["N", 0.5, 0.3333, 0.3616], ["N", 0.6667, 0.6667, 0.3616], ["N", 0.8333, 1.0, 0.3616], ["N", 0.6667, 0.1667, 0.3616], ["N", 0.8333, 0.5, 0.3616], ["N", 0.0, 0.8333, 0.3616], ["N", 1.0, 0.3333, 0.3616], ["H", 0.3333, 1.0, 0.3399], ["H", 0.1667, 0.1667, 0.3399], ["H", 0.3333, 0.5, 0.3399], ["H", 0.5, 0.8333, 0.3399], ["H", 0.6667, 0.6667, 0.3399], ["H", 0.6667, 0.1667, 0.3399], ["H", 0.8333, 0.5, 0.3399], ["H", 0.0, 0.8333, 0.3399], ["H", 1.0, 0.3333, 0.3399], ["Ga", 0.9905, 0.4929, 0.997], ["Ga", 0.1635, 0.8282, 0.0082], ["Ga", 0.9929, 0.9953, 0.0071], ["Ga", 0.1647, 0.3291, 0.0013], ["Ga", 0.3375, 0.6706, 0.0076], ["Ga", 0.3233, 0.1563, 0.0011], ["Ga", 0.5002, 0.4899, 0.9957], ["Ga", 0.6435, 0.8086, 0.9984], ["Ga", 0.4964, 0.9975, 0.9963], ["Ga", 0.6612, 0.3264, 0.9999], ["Ga", 0.8298, 0.6621, 0.9971], ["Ga", 0.8254, 0.1585, 0.9985], ["N", 0.162, 0.6595, 0.0136], ["N", 0.3309, 0.9944, 0.0143], ["N", 0.1601, 0.1622, 0.0152], ["N", 0.3341, 0.4988, 0.0128], ["N", 0.4986, 0.8384, 0.0157], ["N", 0.4909, 0.3237, 0.0131], ["N", 0.6609, 0.6549, 0.0133], ["N", 0.8199, 0.9855, 0.012], ["N", 0.6618, 0.1601, 0.0131], ["N", 0.8285, 0.4968, 0.0135], ["N", 0.9964, 0.8289, 0.014], ["N", 0.995, 0.3263, 0.0127], ["Ga", 0.1645, 0.6633, 0.0568], ["Ga", 0.3364, 0.0016, 0.056], ["Ga", 0.1675, 0.1675, 0.0566], ["Ga", 0.3349, 0.4985, 0.0555], ["Ga", 0.5023, 0.8367, 0.0564], ["Ga", 0.5003, 0.3336, 0.0546], ["Ga", 0.6658, 0.6647, 0.0543], ["Ga", 0.829, 0.9986, 0.0551], ["Ga", 0.6661, 0.1662, 0.0545], ["Ga", 0.8324, 0.4995, 0.0545], ["Ga", 0.9971, 0.831, 0.0568], ["Ga", 0.9985, 0.3324, 0.0544], ["N", 0.0, 0.5, 0.0687], ["N", 0.1667, 0.8333, 0.0687], ["N", 0.0, 0.0, 0.0687], ["N", 0.1667, 0.3333, 0.0687], ["N", 0.3333, 0.6667, 0.0687], ["N", 0.3333, 0.1667, 0.0687], ["N", 0.5, 0.5, 0.0687], ["N", 0.6667, 0.8333, 0.0687], ["N", 0.5, 0.0, 0.0687], ["N", 0.6667, 0.3333, 0.0687], ["N", 0.8333, 0.6667, 0.0687], ["N", 0.8333, 0.1667, 0.0687], ["Ga", 0.0, 0.5, 0.1103], ["Ga", 0.1667, 0.8333, 0.1103], ["Ga", 0.0, 0.0, 0.1103], ["Ga", 0.1667, 0.3333, 0.1103], ["Ga", 0.3333, 0.6667, 0.1103], ["Ga", 0.3333, 0.1667, 0.1103], ["Ga", 0.5, 0.5, 0.1103], ["Ga", 0.6667, 0.8333, 0.1103], ["Ga", 0.5, 0.0, 0.1103], ["Ga", 0.6667, 0.3333, 0.1103], ["Ga", 0.8333, 0.6667, 0.1103], ["Ga", 0.8333, 0.1667, 0.1103], ["N", 0.1667, 0.6667, 0.1239], ["N", 0.3333, 1.0, 0.1239], ["N", 0.1667, 0.1667, 0.1239], ["N", 0.3333, 0.5, 0.1239], ["N", 0.5, 0.8333, 0.1239], ["N", 0.5, 0.3333, 0.1239], ["N", 0.6667, 0.6667, 0.1239], ["N", 0.8333, 1.0, 0.1239], ["N", 0.6667, 0.1667, 0.1239], ["N", 0.8333, 0.5, 0.1239], ["N", 0.0, 0.8333, 0.1239], ["N", 1.0, 0.3333, 0.1239], ["Ga", 0.1667, 0.6667, 0.1654], ["Ga", 0.3333, 1.0, 0.1654], ["Ga", 0.1667, 0.1667, 0.1654], ["Ga", 0.3333, 0.5, 0.1654], ["Ga", 0.5, 0.8333, 0.1654], ["Ga", 0.5, 0.3333, 0.1654], ["Ga", 0.6667, 0.6667, 0.1654], ["Ga", 0.8333, 1.0, 0.1654], ["Ga", 0.6667, 0.1667, 0.1654], ["Ga", 0.8333, 0.5, 0.1654], ["Ga", 0.0, 0.8333, 0.1654], ["Ga", 1.0, 0.3333, 0.1654], ["N", 0.0, 0.5, 0.179], ["N", 0.1667, 0.8333, 0.179], ["N", 0.0, 0.0, 0.179], ["N", 0.1667, 0.3333, 0.179], ["N", 0.3333, 0.6667, 0.179], ["N", 0.3333, 0.1667, 0.179], ["N", 0.5, 0.5, 0.179], ["N", 0.6667, 0.8333, 0.179], ["N", 0.5, 0.0, 0.179], ["N", 0.6667, 0.3333, 0.179], ["N", 0.8333, 0.6667, 0.179], ["N", 0.8333, 0.1667, 0.179], ["Ga", 0.0, 0.5, 0.2206], ["Ga", 0.1667, 0.8333, 0.2206], ["Ga", 0.0, 0.0, 0.2206], ["Ga", 0.1667, 0.3333, 0.2206], ["Ga", 0.3333, 0.6667, 0.2206], ["Ga", 0.3333, 0.1667, 0.2206], ["Ga", 0.5, 0.5, 0.2206], ["Ga", 0.6667, 0.8333, 0.2206], ["Ga", 0.5, 0.0, 0.2206], ["Ga", 0.6667, 0.3333, 0.2206], ["Ga", 0.8333, 0.6667, 0.2206], ["Ga", 0.8333, 0.1667, 0.2206], ["N", 0.1667, 0.6667, 0.2342], ["N", 0.3333, 1.0, 0.2342], ["N", 0.1667, 0.1667, 0.2342], ["N", 0.3333, 0.5, 0.2342], ["N", 0.5, 0.8333, 0.2342], ["N", 0.5, 0.3333, 0.2342], ["N", 0.6667, 0.6667, 0.2342], ["N", 0.8333, 1.0, 0.2342], ["N", 0.6667, 0.1667, 0.2342], ["N", 0.8333, 0.5, 0.2342], ["N", 0.0, 0.8333, 0.2342], ["N", 1.0, 0.3333, 0.2342], ["H", 0.3333, 1.0, 0.2558], ["H", 0.1667, 0.1667, 0.2558], ["H", 0.3333, 0.5, 0.2558], ["H", 0.5, 0.8333, 0.2558], ["H", 0.6667, 0.6667, 0.2558], ["H", 0.6667, 0.1667, 0.2558], ["H", 0.8333, 0.5, 0.2558], ["H", 0.0, 0.8333, 0.2558], ["H", 1.0, 0.3333, 0.2558], ["O", 0.3312, 0.4839, 0.8436], ["N", 0.831, 0.6759, 0.9579], ["N", 0.6696, 0.8508, 0.6877], ["N", 0.167, 0.8523, 0.6921], ["Tm", 0.4222, 0.9616, 0.8669], ["O", 0.5701, 0.1736, 0.7898], ["Sc", 0.8612, 0.3306, 0.6628], ["Sc", 0.8242, 0.8568, 0.6567], ["O", 0.0785, 0.2312, 0.7386], ["O", 0.0831, 0.3406, 0.8086], ["O", 0.7785, 0.3472, 0.906], ["O", 0.5299, 0.0181, 0.634], ["O", 0.4034, 0.2811, 0.8435], ["O", 0.3167, 0.7461, 0.8666], ["Sc", 0.6785, 0.8869, 0.8774], ["O", 0.6664, 0.5546, 0.7866], ["Sc", 0.0097, 0.8583, 0.7161], ["Sc", 0.4444, 0.5796, 0.7713], ["N", 0.3603, 0.6891, 0.6397], ["O", 0.8963, 0.9283, 0.7479], ["O", 0.6796, 0.516, 0.8468], ["O", 0.4681, 0.2389, 0.7382], ["O", 0.2025, 0.8844, 0.7969], ["Sc", 0.8042, 0.4834, 0.8707], ["Tm", 0.1757, 0.3834, 0.8805], ["O", 0.0692, 0.5092, 0.74], ["O", 0.7343, 0.5687, 0.9066], ["Sc", 0.661, 0.6543, 0.9388], ["Sc", 0.2902, 0.2662, 0.7364], ["Tm", 0.5332, 0.8882, 0.7214], ["Tm", 0.5877, 0.1761, 0.9258], ["N", 0.7148, 0.0545, 0.7419], ["O", 0.8233, 0.6746, 0.6992], ["Sc", 0.0032, 0.2116, 0.7768], ["O", 0.8914, 0.2012, 0.636], ["O", 0.6535, 0.3219, 0.9609], ["Sc", 0.6394, 0.6726, 0.707], ["N", 0.6178, 0.0222, 0.8984], ["O", 0.5607, 0.532, 0.6746], ["Sc", 0.725, 0.8995, 0.7688], ["Tm", 0.7152, 0.6925, 0.823], ["O", 0.8255, 0.1383, 0.9594], ["N", 0.9739, 0.683, 0.8728], ["O", 0.195, 0.357, 0.6341], ["N", 0.9836, 0.4913, 0.9582], ["O", 0.1299, 0.1813, 0.8534], ["O", 0.5784, 0.7322, 0.7431], ["O", 0.1925, 0.3368, 0.9622], ["Sc", 0.0769, 0.7967, 0.8344], ["O", 0.231, 0.3088, 0.6895], ["O", 0.7563, 0.84, 0.9132], ["N", 0.3679, 0.877, 0.7506], ["O", 0.1544, 0.807, 0.6339], ["Sc", 0.8594, 0.5866, 0.7795], ["N", 0.2229, 0.5269, 0.9178], ["Sc", 0.8131, 0.4855, 0.9416], ["Tm", 0.5141, 0.165, 0.6594], ["Sc", 0.6997, 0.1131, 0.8189], ["Sc", 0.2798, 0.1502, 0.8719], ["N", 0.4789, 0.4651, 0.955], ["O", 0.6881, 0.8573, 0.6301], ["Tm", 0.1456, 0.652, 0.8949], ["Sc", 0.322, 0.9877, 0.7211], ["O", 0.2658, 0.1076, 0.964], ["O", 0.0125, 0.6059, 0.8073], ["O", 0.3145, 0.633, 0.7922], ["Sc", 0.6444, 0.2087, 0.7283], ["Tm", 0.0182, 0.3309, 0.9412], ["Tm", 0.9142, 0.5367, 0.7188], ["N", 0.6988, 0.351, 0.6398], ["O", 0.8225, 0.6883, 0.6365], ["N", 0.3837, 0.1234, 0.91], ["N", 0.4998, 0.939, 0.8264], ["N", 0.7926, 0.3028, 0.8403], ["O", 0.5888, 0.7501, 0.7994], ["N", 0.5523, 0.7479, 0.962], ["O", 0.2623, 0.5903, 0.6905], ["O", 0.9971, 0.2317, 0.903], ["Sc", 0.9244, 0.7612, 0.9072], ["O", 0.004, 0.0049, 0.6342], ["Sc", 0.1829, 0.695, 0.6664], ["Tm", 0.1782, 0.691, 0.7678], ["O", 0.0391, 0.4617, 0.8683], ["Sc", 0.4122, 0.9769, 0.7901], ["Sc", 0.5426, 0.8635, 0.6527], ["O", 0.7434, 0.3481, 0.6968], ["Sc", 0.3428, 0.2772, 0.9369], ["N", 0.9942, 0.7259, 0.7514], ["Sc", 0.4237, 0.7153, 0.8292], ["Sc", 0.2888, 0.9684, 0.9397], ["Sc", 0.2606, 0.3053, 0.8184], ["Sc", 0.0693, 0.1995, 0.6594], ["O", 0.9793, 0.5369, 0.6722], ["N", 0.4811, 0.9922, 0.9566], ["N", 0.5104, 0.0519, 0.6988], ["Sc", 0.3493, 0.556, 0.9496], ["O", 0.3405, 0.4704, 0.7364], ["O", 0.8328, 0.0652, 0.7965], ["Tm", 0.8874, 0.0721, 0.715], ["N", 0.9349, 0.8447, 0.8157], ["Tm", 0.3524, 0.5005, 0.6629], ["Tm", 0.6564, 0.9505, 0.94], ["Tm", 0.4962, 0.4783, 0.8668], ["Sc", 0.1548, 0.4207, 0.715], ["Sc", 0.0643, 0.9311, 0.7763], ["O", 0.7622, 0.4139, 0.7544], ["O", 0.5798, 0.7027, 0.8568], ["Sc", 0.961, 0.0419, 0.8293], ["O", 0.9653, 0.2614, 0.6894], ["N", 0.3219, 0.1386, 0.6415], ["Sc", 0.1533, 0.9622, 0.6556], ["N", 0.8048, 0.0375, 0.8522], ["O", 0.3355, 0.34, 0.8973], ["O", 0.2327, 0.9625, 0.8566], ["O", 0.3814, 0.3596, 0.7816], ["O", 0.1192, 0.8057, 0.9224], ["Sc", 0.7394, 0.5265, 0.6633], ["Tm", 0.8276, 0.2096, 0.879], ["Sc", 0.9917, 0.4348, 0.8273], ["O", 0.9884, 0.9911, 0.6859], ["O", 0.1808, 0.036, 0.7392], ["O", 0.1077, 0.1236, 0.7943], ["Sc", 0.5588, 0.339, 0.7761]]}, "structure_after_r2scan": {"lattice_angstrom": [[9.567, 5.524, 0.0], [-9.567, 5.524, 0.0], [0.0, 0.0, 47.095]], "sites_fractional": [["Ga", 0.0037, 0.5039, 0.5887], ["Ga", 0.1696, 0.8339, 0.5963], ["Ga", 0.0029, 0.0051, 0.5948], ["Ga", 0.1722, 0.339, 0.5947], ["Ga", 0.3411, 0.6761, 0.6], ["Ga", 0.3295, 0.1627, 0.6015], ["Ga", 0.5032, 0.5013, 0.5884], ["Ga", 0.6704, 0.8407, 0.5923], ["Ga", 0.505, 0.0065, 0.5954], ["Ga", 0.673, 0.3367, 0.5997], ["Ga", 0.8378, 0.674, 0.5971], ["Ga", 0.8388, 0.1716, 0.5972], ["N", 0.173, 0.6693, 0.5822], ["N", 0.335, 0.0018, 0.5827], ["N", 0.1718, 0.1712, 0.5824], ["N", 0.339, 0.5085, 0.582], ["N", 0.5017, 0.8382, 0.5814], ["N", 0.5015, 0.3315, 0.5839], ["N", 0.6708, 0.6702, 0.5814], ["N", 0.839, 0.0079, 0.581], ["N", 0.674, 0.1739, 0.5825], ["N", 0.836, 0.5063, 0.5828], ["N", 0.0026, 0.8363, 0.5822], ["N", 0.0045, 0.3376, 0.5811], ["Ga", 0.1698, 0.6692, 0.5405], ["Ga", 0.3337, 0.0008, 0.5416], ["Ga", 0.1684, 0.1668, 0.5413], ["Ga", 0.3325, 0.5018, 0.5404], ["Ga", 0.499, 0.834, 0.5407], ["Ga", 0.4993, 0.3294, 0.5414], ["Ga", 0.6687, 0.6685, 0.5397], ["Ga", 0.835, 0.0023, 0.5403], ["Ga", 0.6679, 0.1675, 0.5415], ["Ga", 0.8314, 0.5004, 0.5407], ["Ga", 0.0006, 0.8338, 0.5411], ["Ga", 0.9998, 0.3318, 0.5399], ["N", 0.0, 0.5, 0.527], ["N", 0.1667, 0.8333, 0.527], ["N", 0.0, 0.0, 0.527], ["N", 0.1667, 0.3333, 0.527], ["N", 0.3333, 0.6667, 0.527], ["N", 0.3333, 0.1667, 0.527], ["N", 0.5, 0.5, 0.527], ["N", 0.6667, 0.8333, 0.527], ["N", 0.5, 0.0, 0.527], ["N", 0.6667, 0.3333, 0.527], ["N", 0.8333, 0.6667, 0.527], ["N", 0.8333, 0.1667, 0.527], ["Ga", 0.0, 0.5, 0.4855], ["Ga", 0.1667, 0.8333, 0.4855], ["Ga", 0.0, 0.0, 0.4855], ["Ga", 0.1667, 0.3333, 0.4855], ["Ga", 0.3333, 0.6667, 0.4855], ["Ga", 0.3333, 0.1667, 0.4855], ["Ga", 0.5, 0.5, 0.4855], ["Ga", 0.6667, 0.8333, 0.4855], ["Ga", 0.5, 0.0, 0.4855], ["Ga", 0.6667, 0.3333, 0.4855], ["Ga", 0.8333, 0.6667, 0.4855], ["Ga", 0.8333, 0.1667, 0.4855], ["N", 0.1667, 0.6667, 0.4719], ["N", 0.3333, 1.0, 0.4719], ["N", 0.1667, 0.1667, 0.4719], ["N", 0.3333, 0.5, 0.4719], ["N", 0.5, 0.8333, 0.4719], ["N", 0.5, 0.3333, 0.4719], ["N", 0.6667, 0.6667, 0.4719], ["N", 0.8333, 1.0, 0.4719], ["N", 0.6667, 0.1667, 0.4719], ["N", 0.8333, 0.5, 0.4719], ["N", 0.0, 0.8333, 0.4719], ["N", 1.0, 0.3333, 0.4719], ["Ga", 0.1667, 0.6667, 0.4303], ["Ga", 0.3333, 1.0, 0.4303], ["Ga", 0.1667, 0.1667, 0.4303], ["Ga", 0.3333, 0.5, 0.4303], ["Ga", 0.5, 0.8333, 0.4303], ["Ga", 0.5, 0.3333, 0.4303], ["Ga", 0.6667, 0.6667, 0.4303], ["Ga", 0.8333, 1.0, 0.4303], ["Ga", 0.6667, 0.1667, 0.4303], ["Ga", 0.8333, 0.5, 0.4303], ["Ga", 0.0, 0.8333, 0.4303], ["Ga", 1.0, 0.3333, 0.4303], ["N", 0.0, 0.5, 0.4167], ["N", 0.1667, 0.8333, 0.4167], ["N", 0.0, 0.0, 0.4167], ["N", 0.1667, 0.3333, 0.4167], ["N", 0.3333, 0.6667, 0.4167], ["N", 0.3333, 0.1667, 0.4167], ["N", 0.5, 0.5, 0.4167], ["N", 0.6667, 0.8333, 0.4167], ["N", 0.5, 0.0, 0.4167], ["N", 0.6667, 0.3333, 0.4167], ["N", 0.8333, 0.6667, 0.4167], ["N", 0.8333, 0.1667, 0.4167], ["Ga", 0.0, 0.5, 0.3752], ["Ga", 0.1667, 0.8333, 0.3752], ["Ga", 0.0, 0.0, 0.3752], ["Ga", 0.1667, 0.3333, 0.3752], ["Ga", 0.3333, 0.6667, 0.3752], ["Ga", 0.3333, 0.1667, 0.3752], ["Ga", 0.5, 0.5, 0.3752], ["Ga", 0.6667, 0.8333, 0.3752], ["Ga", 0.5, 0.0, 0.3752], ["Ga", 0.6667, 0.3333, 0.3752], ["Ga", 0.8333, 0.6667, 0.3752], ["Ga", 0.8333, 0.1667, 0.3752], ["N", 0.1667, 0.6667, 0.3616], ["N", 0.3333, 1.0, 0.3616], ["N", 0.1667, 0.1667, 0.3616], ["N", 0.3333, 0.5, 0.3616], ["N", 0.5, 0.8333, 0.3616], ["N", 0.5, 0.3333, 0.3616], ["N", 0.6667, 0.6667, 0.3616], ["N", 0.8333, 1.0, 0.3616], ["N", 0.6667, 0.1667, 0.3616], ["N", 0.8333, 0.5, 0.3616], ["N", 0.0, 0.8333, 0.3616], ["N", 1.0, 0.3333, 0.3616], ["H", 0.3333, 1.0, 0.3399], ["H", 0.1667, 0.1667, 0.3399], ["H", 0.3333, 0.5, 0.3399], ["H", 0.5, 0.8333, 0.3399], ["H", 0.6667, 0.6667, 0.3399], ["H", 0.6667, 0.1667, 0.3399], ["H", 0.8333, 0.5, 0.3399], ["H", 0.0, 0.8333, 0.3399], ["H", 1.0, 0.3333, 0.3399], ["Ga", 0.996, 0.4974, 0.9965], ["Ga", 0.1657, 0.8277, 0.0073], ["Ga", 0.9958, 0.9958, 0.0061], ["Ga", 0.1626, 0.3288, 0.0014], ["Ga", 0.3575, 0.6815, 0.0007], ["Ga", 0.3223, 0.1566, 0.001], ["Ga", 0.4948, 0.4874, 0.9956], ["Ga", 0.6425, 0.8094, 1.0], ["Ga", 0.4953, 0.0006, 0.9971], ["Ga", 0.6628, 0.329, 0.0003], ["Ga", 0.8283, 0.6623, 0.9966], ["Ga", 0.8223, 0.1569, 0.9989], ["N", 0.1726, 0.663, 0.0122], ["N", 0.3299, 0.9965, 0.0149], ["N", 0.1603, 0.1631, 0.0155], ["N", 0.3325, 0.4988, 0.0125], ["N", 0.5035, 0.8459, 0.0168], ["N", 0.4911, 0.3236, 0.0131], ["N", 0.6596, 0.654, 0.0133], ["N", 0.8223, 0.9857, 0.012], ["N", 0.6623, 0.1629, 0.0136], ["N", 0.8316, 0.4993, 0.0133], ["N", 0.9973, 0.8284, 0.0136], ["N", 0.9929, 0.3256, 0.0126], ["Ga", 0.1674, 0.6632, 0.055], ["Ga", 0.3358, 0.0013, 0.056], ["Ga", 0.1674, 0.1678, 0.0565], ["Ga", 0.3347, 0.5004, 0.0544], ["Ga", 0.5005, 0.8357, 0.0564], ["Ga", 0.4998, 0.3337, 0.0544], ["Ga", 0.6654, 0.664, 0.0543], ["Ga", 0.8293, 0.9983, 0.0549], ["Ga", 0.6656, 0.1661, 0.0545], ["Ga", 0.8329, 0.4999, 0.0542], ["Ga", 0.9976, 0.8308, 0.0562], ["Ga", 0.9983, 0.3324, 0.0542], ["N", 0.0, 0.5, 0.0687], ["N", 0.1667, 0.8333, 0.0687], ["N", 0.0, 0.0, 0.0687], ["N", 0.1667, 0.3333, 0.0687], ["N", 0.3333, 0.6667, 0.0687], ["N", 0.3333, 0.1667, 0.0687], ["N", 0.5, 0.5, 0.0687], ["N", 0.6667, 0.8333, 0.0687], ["N", 0.5, 0.0, 0.0687], ["N", 0.6667, 0.3333, 0.0687], ["N", 0.8333, 0.6667, 0.0687], ["N", 0.8333, 0.1667, 0.0687], ["Ga", 0.0, 0.5, 0.1103], ["Ga", 0.1667, 0.8333, 0.1103], ["Ga", 0.0, 0.0, 0.1103], ["Ga", 0.1667, 0.3333, 0.1103], ["Ga", 0.3333, 0.6667, 0.1103], ["Ga", 0.3333, 0.1667, 0.1103], ["Ga", 0.5, 0.5, 0.1103], ["Ga", 0.6667, 0.8333, 0.1103], ["Ga", 0.5, 0.0, 0.1103], ["Ga", 0.6667, 0.3333, 0.1103], ["Ga", 0.8333, 0.6667, 0.1103], ["Ga", 0.8333, 0.1667, 0.1103], ["N", 0.1667, 0.6667, 0.1239], ["N", 0.3333, 1.0, 0.1239], ["N", 0.1667, 0.1667, 0.1239], ["N", 0.3333, 0.5, 0.1239], ["N", 0.5, 0.8333, 0.1239], ["N", 0.5, 0.3333, 0.1239], ["N", 0.6667, 0.6667, 0.1239], ["N", 0.8333, 1.0, 0.1239], ["N", 0.6667, 0.1667, 0.1239], ["N", 0.8333, 0.5, 0.1239], ["N", 0.0, 0.8333, 0.1239], ["N", 1.0, 0.3333, 0.1239], ["Ga", 0.1667, 0.6667, 0.1654], ["Ga", 0.3333, 1.0, 0.1654], ["Ga", 0.1667, 0.1667, 0.1654], ["Ga", 0.3333, 0.5, 0.1654], ["Ga", 0.5, 0.8333, 0.1654], ["Ga", 0.5, 0.3333, 0.1654], ["Ga", 0.6667, 0.6667, 0.1654], ["Ga", 0.8333, 1.0, 0.1654], ["Ga", 0.6667, 0.1667, 0.1654], ["Ga", 0.8333, 0.5, 0.1654], ["Ga", 0.0, 0.8333, 0.1654], ["Ga", 1.0, 0.3333, 0.1654], ["N", 0.0, 0.5, 0.179], ["N", 0.1667, 0.8333, 0.179], ["N", 0.0, 0.0, 0.179], ["N", 0.1667, 0.3333, 0.179], ["N", 0.3333, 0.6667, 0.179], ["N", 0.3333, 0.1667, 0.179], ["N", 0.5, 0.5, 0.179], ["N", 0.6667, 0.8333, 0.179], ["N", 0.5, 0.0, 0.179], ["N", 0.6667, 0.3333, 0.179], ["N", 0.8333, 0.6667, 0.179], ["N", 0.8333, 0.1667, 0.179], ["Ga", 0.0, 0.5, 0.2206], ["Ga", 0.1667, 0.8333, 0.2206], ["Ga", 0.0, 0.0, 0.2206], ["Ga", 0.1667, 0.3333, 0.2206], ["Ga", 0.3333, 0.6667, 0.2206], ["Ga", 0.3333, 0.1667, 0.2206], ["Ga", 0.5, 0.5, 0.2206], ["Ga", 0.6667, 0.8333, 0.2206], ["Ga", 0.5, 0.0, 0.2206], ["Ga", 0.6667, 0.3333, 0.2206], ["Ga", 0.8333, 0.6667, 0.2206], ["Ga", 0.8333, 0.1667, 0.2206], ["N", 0.1667, 0.6667, 0.2342], ["N", 0.3333, 1.0, 0.2342], ["N", 0.1667, 0.1667, 0.2342], ["N", 0.3333, 0.5, 0.2342], ["N", 0.5, 0.8333, 0.2342], ["N", 0.5, 0.3333, 0.2342], ["N", 0.6667, 0.6667, 0.2342], ["N", 0.8333, 1.0, 0.2342], ["N", 0.6667, 0.1667, 0.2342], ["N", 0.8333, 0.5, 0.2342], ["N", 0.0, 0.8333, 0.2342], ["N", 1.0, 0.3333, 0.2342], ["H", 0.3333, 1.0, 0.2558], ["H", 0.1667, 0.1667, 0.2558], ["H", 0.3333, 0.5, 0.2558], ["H", 0.5, 0.8333, 0.2558], ["H", 0.6667, 0.6667, 0.2558], ["H", 0.6667, 0.1667, 0.2558], ["H", 0.8333, 0.5, 0.2558], ["H", 0.0, 0.8333, 0.2558], ["H", 1.0, 0.3333, 0.2558], ["O", 0.317, 0.4712, 0.8435], ["N", 0.8223, 0.6723, 0.9574], ["N", 0.6635, 0.845, 0.688], ["N", 0.157, 0.8482, 0.6925], ["Tm", 0.4071, 0.9492, 0.8679], ["O", 0.5617, 0.1612, 0.792], ["Sc", 0.8497, 0.3261, 0.6635], ["Sc", 0.8154, 0.8488, 0.6572], ["O", 0.0594, 0.2169, 0.7387], ["O", 0.0611, 0.3232, 0.8094], ["O", 0.7826, 0.3408, 0.9083], ["O", 0.5289, 0.0205, 0.6342], ["O", 0.3881, 0.267, 0.8434], ["O", 0.3064, 0.7341, 0.8677], ["Sc", 0.6552, 0.8701, 0.8782], ["O", 0.6531, 0.5421, 0.7872], ["Sc", 0.996, 0.8475, 0.7166], ["Sc", 0.4322, 0.5648, 0.7721], ["N", 0.3552, 0.6911, 0.6395], ["O", 0.8732, 0.9094, 0.7473], ["O", 0.6701, 0.5048, 0.8473], ["O", 0.4428, 0.2083, 0.7425], ["O", 0.1854, 0.8724, 0.7975], ["Sc", 0.7938, 0.4735, 0.8718], ["Tm", 0.1629, 0.37, 0.8802], ["O", 0.0554, 0.4972, 0.74], ["O", 0.7217, 0.5547, 0.9074], ["Sc", 0.6446, 0.6345, 0.9383], ["Sc", 0.2592, 0.2366, 0.7485], ["Tm", 0.5083, 0.8679, 0.722], ["Tm", 0.5814, 0.1741, 0.9266], ["N", 0.6961, 0.0398, 0.7421], ["O", 0.8135, 0.6666, 0.6984], ["Sc", 0.9788, 0.202, 0.7764], ["O", 0.8853, 0.2064, 0.6348], ["O", 0.6561, 0.3237, 0.9616], ["Sc", 0.6326, 0.6674, 0.7075], ["N", 0.6051, 0.0133, 0.8994], ["O", 0.5528, 0.5314, 0.6741], ["Sc", 0.7065, 0.8867, 0.7689], ["Tm", 0.7022, 0.6828, 0.8236], ["O", 0.8081, 0.1266, 0.9599], ["N", 0.9606, 0.6735, 0.874], ["O", 0.1863, 0.3574, 0.6328], ["N", 0.99, 0.4954, 0.9577], ["O", 0.1154, 0.1678, 0.8528], ["O", 0.5585, 0.7154, 0.7429], ["O", 0.1754, 0.323, 0.9621], ["Sc", 0.0633, 0.7873, 0.8347], ["O", 0.2083, 0.3128, 0.6858], ["O", 0.7205, 0.8191, 0.9154], ["N", 0.3506, 0.8678, 0.7517], ["O", 0.1429, 0.803, 0.6344], ["Sc", 0.8438, 0.5701, 0.7803], ["N", 0.2128, 0.5111, 0.9171], ["Sc", 0.8145, 0.4836, 0.942], ["Tm", 0.5079, 0.1642, 0.6605], ["Sc", 0.6826, 0.1012, 0.8196], ["Sc", 0.2643, 0.1375, 0.872], ["N", 0.4661, 0.4528, 0.955], ["O", 0.6829, 0.8592, 0.6305], ["Tm", 0.1363, 0.6408, 0.8961], ["Sc", 0.3107, 0.984, 0.7229], ["O", 0.2512, 0.0991, 0.9647], ["O", 0.9991, 0.5952, 0.8081], ["O", 0.2986, 0.6155, 0.7922], ["Sc", 0.6281, 0.1919, 0.7288], ["Tm", 0.9985, 0.3153, 0.9408], ["Tm", 0.8981, 0.5223, 0.7194], ["N", 0.6914, 0.3496, 0.639], ["O", 0.8132, 0.6827, 0.6359], ["N", 0.3731, 0.1154, 0.9106], ["N", 0.4829, 0.9244, 0.8269], ["N", 0.7792, 0.2911, 0.8412], ["O", 0.5723, 0.7355, 0.7995], ["N", 0.5106, 0.7281, 0.9665], ["O", 0.2622, 0.5942, 0.6922], ["O", 0.9886, 0.2146, 0.9031], ["Sc", 0.9184, 0.7547, 0.908], ["O", 0.9963, 0.002, 0.634], ["Sc", 0.1735, 0.6933, 0.6683], ["Tm", 0.1633, 0.6773, 0.7688], ["O", 0.0282, 0.4523, 0.8692], ["Sc", 0.3957, 0.9672, 0.7912], ["Sc", 0.5373, 0.8639, 0.6538], ["O", 0.7213, 0.3364, 0.6961], ["Sc", 0.3261, 0.2663, 0.9368], ["N", 0.9741, 0.709, 0.7518], ["Sc", 0.4092, 0.7007, 0.8294], ["Sc", 0.2792, 0.9638, 0.9403], ["Sc", 0.2429, 0.293, 0.8192], ["Sc", 0.0546, 0.1995, 0.6586], ["O", 0.9693, 0.531, 0.6727], ["N", 0.4698, 0.9907, 0.9577], ["N", 0.4948, 0.0392, 0.699], ["Sc", 0.325, 0.5348, 0.9502], ["O", 0.3205, 0.441, 0.7386], ["O", 0.8146, 0.0517, 0.7968], ["Tm", 0.8674, 0.0561, 0.7144], ["N", 0.9228, 0.8379, 0.816], ["Tm", 0.3425, 0.4993, 0.6627], ["Tm", 0.6337, 0.935, 0.9413], ["Tm", 0.4831, 0.4637, 0.8667], ["Sc", 0.1485, 0.409, 0.7159], ["Sc", 0.0428, 0.913, 0.7767], ["O", 0.7441, 0.3976, 0.7546], ["O", 0.563, 0.6882, 0.8568], ["Sc", 0.9441, 0.0334, 0.8288], ["O", 0.9427, 0.2478, 0.6894], ["N", 0.3147, 0.1325, 0.6408], ["Sc", 0.1437, 0.9597, 0.6565], ["N", 0.7881, 0.0168, 0.8531], ["O", 0.3221, 0.3255, 0.897], ["O", 0.2176, 0.9496, 0.8575], ["O", 0.3727, 0.3476, 0.7842], ["O", 0.111, 0.8003, 0.9228], ["Sc", 0.7298, 0.5222, 0.6634], ["Tm", 0.8162, 0.1949, 0.8797], ["Sc", 0.9778, 0.4244, 0.8285], ["O", 0.9772, 0.9808, 0.6857], ["O", 0.1581, 0.0172, 0.7403], ["O", 0.0996, 0.1213, 0.791], ["Sc", 0.5503, 0.3247, 0.778]]}, "definitions": "The barrier for holes is the channel's valence edge less the insulator's, and that for electrons is the insulator's conduction edge less the channel's. By our own rule, the glass's valence edge passes over one filled level for every 20 anions, which in oxides usually puts it 0.2 to 0.7 eV under the highest, and with nitrogen can put it further. Its conduction edge passes over up to as many empty levels that are spread over fewer than ten atoms.", "run_times": ["r²SCAN and HSE06 on the channel's crystal in our DFT code (4 atoms): 11 s on 16 vCPUs (Intel Xeon).", "melt, quench and vibrations of the glass with PET-MAD, 6 runs (106 atoms): 1,548 to 1,839 s each on 4 vCPUs (AMD EPYC).", "r²SCAN relaxation of the glass in our DFT code, 6 runs (106 atoms): 360 to 896 s each on 16 vCPUs (Intel Xeon).", "levels of the glass in our DFT code, once with HSE06 and twice with dielectric-dependent PBE0, 6 runs (106 atoms): 479 to 901 s each on 16 vCPUs (Intel Xeon).", "melt and quench of the insulator on the channel with PET-MAD, 10 runs (291 atoms): 1,025 to 1,827 s each on 16 vCPUs (AMD EPYC).", "r²SCAN relaxation of the stack in our DFT code, 10 runs (381 atoms): 615 to 1,310 s each on 16 vCPUs (Intel Xeon)."]}